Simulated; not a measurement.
{"formula": "Ti5TaFe4", "space_group": "P4/mmm", "property": "optical response and colour of a metal", "method": {"name": "r²SCAN", "program": "dft", "known_error": "In our tests on 21 metals, its reflectance near 633 nm missed the measured one by 4 percentage points in the median, but by 19 to 28 in copper, TiN and AuAl₂, and in an earlier test by 38 in VN."}, "notes": ["The spectrum is that of independent particles, without local fields or spin–orbit coupling. The free electrons' damping isn't calculated, but taken as 0.1 eV. The transitions between bands are smeared by 0.1 eV, and their lifetimes, which would smooth peaks and dips, are left out.", "A reflectance is a flat surface's at normal incidence, and the colour is that of its mirror reflection in daylight. They and ε are means over polarisations. The film is free-standing and has that mean ε, and the sunlight is AM1.5G. The sphere is far smaller than the wavelength, and a value for a range is a mean over photon energy.", "The lowest plasmon is taken as the first energy at which ε₁ rises through zero with an ε₂ under 2, or under 5 if that zero is sharp. The strongest peak of energy loss can lie far higher. Over 8 eV ε₁ often grazes zero, so the plasmon can be many eV wide, and another zero could have counted. Its energy hasn't been tested against measurement.", "The remaining notes are on the crystal's structure and ground state.", "r²SCAN puts the magnetic metals Cr, Fe and Co too low in energy beside many of their compounds, so one that has been made can seem unstable, most of all where that element is among its competing phases."], "structure": {"cell": {"a": 2.949, "c": 15.705}, "sites": [["Ti", "1a", 0, 0, 0], ["Ti", "2g", 0, 0, 0.1868], ["Ti", "2g", 0, 0, 0.3733], ["Ta", "1d", 0.5, 0.5, 0.5], ["Fe", "2h", 0.5, 0.5, 0.0935], ["Fe", "2h", 0.5, 0.5, 0.2806]], "relaxed_in": "r²SCAN", "starting_structure": "a calculated one from the Alexandria database"}, "values": {"unscreened_plasma_energy_of_free_electrons_eV": 3.32, "least_unscreened_plasma_energy_over_polarisations_eV": 2.26, "polarisation_of_plasmon_and_onset": "across c", "lowest_plasmon_eV": 10.43, "interband_onset_eV": null, "reflectance_percent": {"450 nm": 57, "550 nm": 58, "633 nm": 58, "650 nm": 58}, "permittivity_at_633_nm": {"ε1": 13, "ε2": 34}, "interband_ε2": {"0.5 eV": 38, "0.75 eV": 30, "1 eV": 35, "1.25 eV": 30, "1.5 eV": 29, "2 eV": 33, "3 eV": 30, "5 eV": 11}, "colour_CIELAB": {"L*": 81, "a*": 0, "b*": 0, "C*": 0}, "sunlight_absorbed_by_an_opaque_piece_percent": 42, "daylight_through_a_10_nm_film_percent": 13, "width_of_hyperbolic_range_eV": 0.0, "absorption_of_a_small_sphere_in_water_um2_per_um3": {"400 to 700 nm": 7.7, "700 to 1350 nm": 3.3}, "mean_interband_ε2_from_800_to_2500_nm": 31}, "ground_state": {"method": "r²SCAN", "program": "dft", "energy_above_hull_meV_per_atom": 25, "magnetic_order": "none"}, "notes_on_the_results": {"notes": ["The free electrons' plasma energy is 3.32 eV (3.7 across c and 2.3 along c). The plasmon is given for light polarised across c, where the crystal conducts best. That polarisation's ε₁ first rises through zero at 0.65 eV, but with an ε₂ of 33 that is too damped to count as a plasmon. The lowest zero that is sharp, or has little loss, is the plasmon at 10.43 eV.", "Up to 8 eV, the mean ε₂ of the transitions between bands has a local peak of 24 at 4.3 eV. For light polarised across c, the ε₂ of the transitions between bands is already over 1 at 0.3 eV, the lowest energy that is looked at, so no onset is given. A clear window, in which it stays under 1 just above the plasmon, is looked for only where the plasmon lies under 5 eV.", "At 633 nm, depending on the polarisation, it reflects 59% across c and 57% along c, a contrast of 2 points.", "Between 0.5 and 5 eV, a small sphere of it in water absorbs with its most prominent peak at 3.88 eV, where its cross-section for each volume is 24 μm² per μm³ and ε is −3.0 + 17i for the polarisation that absorbs most. By 5 eV that cross-section has risen further, to 34. The sphere's plasmon needs ε₁ near −3.5 and a small ε₂.", "From 0.57 eV to 0.65 eV, ε₁ is negative for one polarisation and positive for another. But to count as hyperbolic it has to be larger in size than ε₂ in both, and no such range is 0.05 eV wide. Within that stretch it comes nearest at 0.61 eV, where ε is −5.3 + 34i across c and 4.9 + 40i along c."]}, "run_times": {"this_property": ["r²SCAN single point with independent-particle optics (10 atoms, 484 k-points, 93 empty bands): 47 min on 4 vCPUs (AMD EPYC)."]}}